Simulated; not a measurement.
{"fragment": "cyclo[CH(O)CHCHCHCH]", "formula": "C5H5O", "face": "Rh(211)", "about": "Part of a network of reactions for the thermal atomic layer deposition of Rh on itself. The slab was cut from the crystal at rev-vdW-DF2's lattice (a = 3.811 Å), and is 8.4 Å thick, with its lowest 50% of atoms held. It has (111) terraces three atoms wide, between (100) steps. In rev-vdW-DF2's tests of this slab with Cl, CO and an adatom, a finer k-mesh than the energies' moved an energy of adsorption by up to 0.02 eV (1.3%), a wider cell (where the site was the same) by 0.006 eV (0.4%), and more held layers by 0.03 eV (1.7%), where the percentages are of those energies' mean size. The clean slab has no moment in rev-vdW-DF2, but r²SCAN+rVV10 has a magnetic state that is 2 meV an atom lower, which isn't used.", "method": "Plane-wave PAW DFT. rev-vdW-DF2 made the structures and vibrations, from starts that learned potentials proposed, and r²SCAN+rVV10, optB88-vdW and RPBE are single points on those structures. optB88-vdW is close kin to rev-vdW-DF2, so their agreement shows little, and RPBE has no dispersion, so it binds large fragments too weakly. A star marks what is adsorbed. Each fragment is alone in its cell on a clean face, where a film that grows is crowded and rough. Energies are electronic, with no zero-point energy unless they say so. The slab is Rh72, with its lowest 36 atoms held, in a cell of 1.07 nm² by 25 Å, with a dipole correction. Its k-mesh is 2×2 shifted for structures and 3×3 for energies, which are extrapolated from a Gaussian smearing of 0.2 eV. Each energy had a search for lower electronic states. rev-vdW-DF2's also tested for a magnet, and the other methods have spin only where it found one. Free molecules and solids were relaxed in rev-vdW-DF2 too, in cells and meshes of their own, and each method has one cutoff for them and the slab. Atoms count as bonded within 1.22 times the sum of their covalent radii plus 0.1 Å, and hollows of different stacking aren't told apart. Wavenumbers are with the slab held still, so by the reduced mass the stretch of a bond to one of its atoms is too low, by up to about half where that atom is much the lighter.", "search": "The learned potential PET-MAD relaxed 112 starts, which were made by docking it at random sites. It then tried 96 changes to the lowest. Another learned potential relaxed 144 more starts. DFT relaxed 5 of the proposed structures.", "known_errors": ["Against 9 binding energies of H, O and small molecules on Ru, Rh and Ir, derived from measurements, the mean absolute error was 0.33 eV (29% of the mean size) in rev-vdW-DF2, 0.49 (43%) in r²SCAN+rVV10, 0.33 (29%) in optB88-vdW and 0.29 (25%) in RPBE. In rev-vdW-DF2, all of them were too strong. RPBE's error is mostly that of NH₃ and two alkanes, which it binds too weakly or not at all. In rev-vdW-DF2, 7 differences between them of over 0.2 eV (0.61 on average) were 25% off, and 100% had the right sign. So rev-vdW-DF2 missed our pass mark (0.2 eV and 25%, with differences under 50% off and 85% right in sign). Trends between faces are barely tested. No measured case had a halogen, a precursor or a large ligand, or was on Mo or a compound.", "A random 75 early fragments were searched again, about three times as hard and from another seed. In rev-vdW-DF2 that found a state over 0.1 eV lower (3% of a mean formation energy) in 6 of them, by at most 0.8 eV. The larger ones among them had had about 50 to 65 starts on PET-MAD, where later ones have 112."], "first_starts_that_became_something_else_on_PET-MAD": {"cyclo[C(O)CHCHCHCH]* + H*": 30, "cyclo[CCH(O)CHCHCH]* + H*": 2, "cyclo[CCHCH(O)CHCH]* + H*": 2, "CHCHCHCHCHO*": 2, "others": 4}, "formation_energy_eV": {"reaction": "H2O(g) + 5 CH4(g) → cyclo[CH(O)CHCHCHCH]* + 8.5 H2(g)", "rev-vdW-DF2": 4.48, "r²SCAN+rVV10": 4.97, "optB88-vdW": 4.47, "RPBE": 6.55, "range": "2.08 eV, 41% of their mean size (0.50 eV without RPBE)", "signs": "agree"}, "in_rev-vdW-DF2": {"bonded": "O to 1 Rh; C to 1 Rh (×4)", "bonds_to_the_slab_Å": {"O1–Rh(s)": [1.98], "C4–Rh(s)": [2.14], "C6–Rh(s)": [2.18], "C8–Rh(s)": [2.18], "C10–Rh(s)": [2.14]}, "own_bonds_Å": {"O1–C2": 1.41, "C2–C4": 1.54, "C4–C6": 1.42, "C6–C8": 1.47, "C2–C10": 1.54, "C8–C10": 1.42}, "bader_charge_e": -0.48, "bader_charges_e": {"O1": -0.92, "C2": 0.56, "C4": -0.1, "C6": -0.09, "C8": -0.09, "C10": -0.1}, "work_function_eV": {"clean": 5.15, "with_it": 4.6}, "d_band_centre_of_the_bonded_atoms_when_clean_eV": -1.69, "largest_move_of_a_slab_atom_Å": 0.1, "wavenumbers_cm-1": "100 109 113 319 322 387 428 447 559 569 724 729 770 781 832 870 886 954 960 1005 1030 1047 1182 1229 1243 1304 1321 1390 2823 3071 3073 3089 3099", "poses_and_their_eV_above_it_on_the_structures_mesh": [["O to 1 Rh; C to 1 Rh (×4)", 0.0], ["O to 2 Rh; C to 1 Rh (×4)", 0.05], ["O to 3 Rh; C to 1 Rh (×4)", 0.2], ["O to 2 Rh; C to 1 Rh (×4)", 0.32], ["O to 2 Rh; C to 1 Rh (×3); C to 2 Rh; H to 1 Rh", 0.44]], "structure_Å": "O1 0.00 0.00 1.29; C2 0.69 0.84 2.18; H3 0.40 0.49 3.20; C4 2.22 0.82 2.06; H5 2.78 -0.03 2.45; C6 2.71 2.15 2.03; H7 3.73 2.47 2.28; C8 1.57 3.08 2.03; H9 1.67 4.14 2.28; C10 0.36 2.34 2.06; H11 -0.59 2.71 2.45; Rh(s) 0.31 0.38 -0.64; Rh(s) 2.77 1.26 0.04; Rh(s) 0.68 2.96 0.04"}, "run_times": ["a search for a fragment's poses with the learned potential PET-MAD (83 atoms): 545 s on 16 vCPUs (AMD EPYC).", "relaxations with a learned potential, and not DFT (83 atoms): 16 s on one shared H100.", "rev-vdW-DF2 relaxation of a slab, 6 runs (72 to 83 atoms): 34 to 316 s each on 16 vCPUs (AMD EPYC, Intel Xeon).", "rev-vdW-DF2 single point on a slab, with a search for lower electronic states, 4 runs (72 to 83 atoms): 25 to 477 s each on 16 vCPUs (AMD EPYC, Intel Xeon).", "r²SCAN+rVV10 single point on a slab, with a search for lower electronic states, 2 runs (72 to 83 atoms): 122 to 161 s each on 16 vCPUs (AMD EPYC).", "optB88-vdW single point on a slab, with a search for lower electronic states, 2 runs (72 to 83 atoms): 38 to 53 s each on 16 vCPUs (AMD EPYC).", "RPBE single point on a slab, with a search for lower electronic states, 2 runs (72 to 83 atoms): 29 to 53 s each on 16 vCPUs (AMD EPYC).", "rev-vdW-DF2 force constants of an adsorbate by finite differences in the DFT code, 2 runs (83 atoms): 741 to 765 s each on 16 vCPUs (AMD EPYC)."]}